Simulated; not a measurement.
{"formula": "NH4LiBeF4", "space_group": "Pna2_1", "property": "Pockels effect", "method": {"name": "r²SCAN perturbation theory for χ⁽²⁾, the Raman tensors, the Born charges and the vibrations at Γ, in a clamped cell at 0 K and at low optical frequency", "program": "The DFT code, with our own scripts for combining those by Veithen, Gonze and Ghosez's formula", "known_error": "In our tests on ten bulk crystals with gaps over 1.5 eV in r²SCAN, a main entry was typically 16% from the measured one and 0.6 to 1.3 times it, but three or four times off against films of AlN and GaN, and other entries were rougher."}, "notes": ["r is in Voigt's notation, with x, y and z along a, b and c. Symmetry gives the entries that aren't listed, and all change sign in the inverted crystal.", "Each largest value is over all polarisations of the light and directions of the field. The field's sense, which isn't given, is the one that makes r positive, and its parts' signs follow that.", "A field E changes the refractive index n by −n³rE/2.", "The groups that contain hydrogen are held in one orientation here. In a real crystal such groups often turn or are disordered, which can average their share of the effect away.", "The remaining notes are on the crystal's structure and ground state.", "The gap in r²SCAN is typically 20 to 30% too narrow, by our tests."], "values": {"largest_r_pm_per_V": 1.58, "largest_n3r_pm_per_V": 4.01, "largest_n3r_over_the_permittivity_along_the_field_pm_per_V": 0.74, "of_the_largest_r": {"light_polarised": "at θ = 47° from z and φ = 90° from x", "field": "at θ = 77° from z and φ = 90° from x", "electrons_part_pm_per_V": -0.03, "ions_part_pm_per_V": 1.61, "clamped_permittivity_along_the_field": 5.45, "vibrations_that_give_most": [{"frequency_cm-1": 103, "part_pm_per_V": 0.85, "kinetic_energy": "82% on F and 10% on N"}, {"frequency_cm-1": 60, "part_pm_per_V": 0.62, "kinetic_energy": "90% on F"}]}, "r_pm_per_V": {"r42": 1.55, "r23": 0.73, "r13": -0.66, "r33": -0.09, "r51": -0.08}, "electrons_parts_pm_per_V": {"r42": -0.01, "r23": -0.01, "r13": -0.08, "r33": -0.1, "r51": -0.08}, "ions_parts_pm_per_V": {"r42": 1.56, "r23": 0.75, "r13": -0.58, "r33": 0.01, "r51": 0.0}, "refractive_indices_for_light_polarised": {"along a": 1.368, "along b": 1.36, "along c": 1.365}}, "structure": {"cell": {"a": 8.693, "b": 8.954, "c": 5.108}, "sites": [["Li", "4a", 0.1906, 0.0856, 0], ["Be", "4a", 0.201, 0.9148, 0.5002], ["N", "4a", 0.0029, 0.7338, 0.0108], ["H", "4a", 0.002, 0.2321, 0.3202], ["H", "4a", 0.0103, 0.8254, 0.1298], ["H", "4a", 0.0953, 0.3245, 0.559], ["H", "4a", 0.0988, 0.6681, 0.0414], ["F", "4a", 0.0218, 0.909, 0.4978], ["F", "4a", 0.2395, 0.2698, 0.1224], ["F", "4a", 0.2421, 0.4322, 0.7123], ["F", "4a", 0.2454, 0.5529, 0.1609]], "relaxed_in": "r²SCAN", "starting_structure": "a calculated one from the Materials Cloud three-dimensional crystals database, as copied in the data set Massive Atomic Diversity"}, "ground_state": {"method": "r²SCAN", "program": "dft", "energy_above_hull_meV_per_atom": 0, "magnetic_order": "none"}, "notes_on_the_results": {"notes": ["The electrons' response keeps r²SCAN's own gap, which is about 7.7 eV on its k-mesh, though a mesh can miss the band edges. The cell is clamped, as above its acoustic resonances, so the part that a piezoelectric strain adds is left out.", "An assumed error of 0.06 eV/Å² in the force constants could change the largest r by about 0.41 pm/V.", "The product n³r is largest for about the same light and field as r.", "The ratio of n³r to the clamped permittivity along the field is largest for about the same light and field as r."]}, "run_times": {"this_property": ["r²SCAN DFPT Raman tensors and χ⁽²⁾ with their ground state (44 atoms, 12 k-points, 36-point k-mesh for the density and further k-points of its own for the field's response): 51 s on 16 vCPUs (AMD EPYC).", "r²SCAN DFPT Γ-point phonons, permittivity and Born charges with their ground state (44 atoms, 24 k-points, further k-points of its own for the field's response): 96 s on 16 vCPUs (AMD EPYC).", "Together these used 39 vCPU-minutes."]}}